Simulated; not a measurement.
{"title": "Oxidant's insertion, on α-cristobalite SiO₂(101) with 4.9 single silanols per nm²: first SiMe₂(NMe₂)₂ binds at O–H and loses NMe₂ as HNMe₂; and in this step O₃ enters a C–H bond of the grafted group's NMe₂", "sort": "oxidant's insertion", "process": "Steps of this sort occur in a co-reactant's half-cycle of atomic layer deposition. These molecules and this surface are one of many combinations that were calculated for comparison, and need not be a working process.", "equation": "O–SiMe₂(NMe₂)* + O₃ → O–SiMe₂(NMeCH₂–OOOH)*", "notation": "A star marks what is bound to the surface. The atoms before a grafted atom count the surface's hydrogens that its ligands have taken, and it may be bonded to more. Me is methyl and NMe₂ is dimethylamido.", "surface": "α-cristobalite SiO₂(101) with 4.9 single silanols per nm², carrying the product of O–H* + SiMe₂(NMe₂)₂ → O–SiMe₂(NMe₂)* + HNMe₂. Its Si atom is bonded to one O of the face's own", "molecules": ["SiMe₂(NMe₂)₂, bis(dimethylamino)dimethylsilane", "O₃, ozone"], "series": [{"series": "on α-cristobalite SiO₂(101) with 4.9 single silanols per nm²: first a precursor of Si binds at O–H and loses NMe₂ as HNMe₂; and in this step O₃ enters a C–H bond of the grafted group's NMe₂", "what_changes": "the rest of the precursor", "here": "SiMe₂(NMe₂)₂"}, {"series": "on α-cristobalite SiO₂(101) with 4.9 single silanols per nm²: first SiMe₂(NMe₂)₂ binds at O–H and loses NMe₂ as HNMe₂; and in this step O₃ enters a C–H bond of the grafted group's L", "what_changes": "which ligand L reacts", "here": "NMe₂"}], "method": {"slab": "The slab was cut from the bulk crystal, with two sheets of tetrahedra. Its lowest layers are held at the bulk's places, and their cut bonds are capped with H. Its top was annealed with the learned potential PET-MAD-S 1.6, and r²SCAN+rVV10 then chose among several forms. The cell has r²SCAN+rVV10's own lattice constants. For this record DFT relaxed all but the 40 held atoms of the slab's 129 (Si₃₃C₄H₂₇NO₆₄), in a periodic cell of 12.86 by 12.86 Å at 99° (1.63 nm²) that is 27.5 Å high.", "dft": "Plane-wave PAW DFT in our DFT code, with a cutoff of 540 eV (around which the plane waves fade out), the Γ point alone, Gaussian smearing of 0.01 eV and a dipole correction. Each gas is one molecule in a box, at the same cutoff. Structures were converged on r²SCAN+rVV10's own forces, to 0.03 eV/Å unless a doubt says otherwise, by our optimiser, in which a learned potential only chooses the next point. Each energy is then a single point with a search for lower electronic states, magnetic ones included. The values in HSE06-D3(BJ), rev-vdW-DF2 and RPBE are such single points on r²SCAN+rVV10's structures, and not those methods' own minima or saddles. RPBE has no dispersion term, so can put a state that dispersion binds, as it does a large adsorbed molecule, far too high.", "search": "Paths were searched with the potential PET-MAD (PET-MAD-S 1.6, learned from r²SCAN without spin), with D3(BJ) added. From 6 choices of reacting atoms it relaxed 224 poses with the bonds half made, tried to climb from 34 of them to saddles, and drove the bonds from 20 other starts, and found 13 paths, repeats included. A second learned potential made 184 further searches for saddles and relaxed 200 poses of the adsorbed gas. 9 of the lowest paths were then tried in DFT. The record gives one that runs downhill from the gas if there is one, and otherwise the lowest, preferring those without side reactions. Each saddle has a negative curvature in DFT, and was followed down on both sides. A lower path, or another reaction altogether, may exist. Any barrier between the gas and the path's start wasn't searched for in DFT.", "clusters": "A value “on a cluster” is the slab's in HSE06-D3(BJ), plus the named method's less HSE06-D3(BJ)'s on CH5NO3, which is cut from each structure around the reacting atoms, with H on its 2 cut bonds. A gas is its own cluster. Those runs are our DFT code's, all-electron and scalar-relativistic, with the functionals in x2c-TZVPPall with added diffuse functions, and with no counterpoise correction. CCSD(T) is on restricted Hartree–Fock orbitals, with a frozen core and frozen natural orbitals, in x2c-TZVPPall, and MP2 adds the step to x2c-QZVPPall with diffuse functions, without extrapolating. Whatever the cluster leaves out, such as most of a molecule's binding by dispersion, stays the hybrid's.", "zero_point_terms": "They are harmonic, from the vibrations of 8 atoms at and around the reacting bonds, with all the others held. Each is for r²SCAN+rVV10's own states, and needn't suit a method whose value is between others."}, "known_errors": ["This sort of step hasn't been checked against measurements. Where 17 of our saddles' energies from the gas were set against experiments, mostly for small molecules on silicon and metals, r²SCAN+rVV10 was off by 0.38 eV on average (70% of their mean size), and too low in 16. On the same structures the error was 0.30 eV (55%) in rev-vdW-DF2, 0.28 eV (51%) in RPBE.", "In 97 random steps of this kind, searched with one potential, a second search with twice the tries found a path more than 0.1 eV lower, or one with no barrier, in 16, where barriers averaged 0.9 eV. Three slower ones hadn't ended, and neither search can find a mechanism that wasn't among its routes.", "On our structures, mostly of non-metals, VASP's single points repeated 133 of r²SCAN+rVV10's barriers to 0.008 eV on average (1% of their mean size), and 159 reaction energies to 0.012 eV (1%). A finer k-mesh moved such values by under 0.01 eV on average (under 1%), and by 0.17 eV at most.", "Energies are electronic ones, extrapolated to no smearing, with no zero-point, thermal or entropy terms and no spin–orbit coupling. They hold for this slab and coverage, and the slab's size wasn't varied for this case."], "doubts": ["Ozone is partly a diradical, which one determinant describes poorly, so its barriers are less sure than the others'.", "Some of these results are doubtful; see the notes after them."], "reacting_bonds": {"site_and_mechanism": "at a CH₃ bonded to one N", "bonds_to_form": ["C121–O130", "H124–O132"], "bonds_to_break": ["C121–H124"]}, "outcome": "One saddle was found on the path.", "values": [{"quantity": "barrier", "definition": "The energy of the saddle less that of the path's start.", "eV": {"r²SCAN+rVV10": 0.13, "CCSD(T) on a cluster": null, "HSE06-D3(BJ)": 0.04, "rev-vdW-DF2": 0.08, "RPBE": 0.03, "ωB97M-V on a cluster": null}, "agreement": "The slab's 3 methods with dispersion span 0.09 eV, or 69% of r²SCAN+rVV10's value.", "zero_point_term_to_add_eV": {"r²SCAN+rVV10": -0.08}}, {"quantity": "saddle's energy from the gas", "definition": "The energy of the saddle less that of the reactants apart. It's negative where the saddle lies below the gas's level.", "eV": {"r²SCAN+rVV10": -0.31, "CCSD(T) on a cluster": null, "HSE06-D3(BJ)": -0.01, "rev-vdW-DF2": -0.29, "RPBE": -0.06, "ωB97M-V on a cluster": null}, "agreement": "The slab's 3 methods with dispersion agree on the sign, and span 0.30 eV, or 97% of r²SCAN+rVV10's value. RPBE, without dispersion, has the same sign as r²SCAN+rVV10.", "zero_point_term_to_add_eV": {"r²SCAN+rVV10": -0.07}}, {"quantity": "reverse barrier", "definition": "The energy of the saddle less that of the path's end.", "eV": {"r²SCAN+rVV10": 1.79, "CCSD(T) on a cluster": null, "HSE06-D3(BJ)": 2.11, "rev-vdW-DF2": 1.53, "RPBE": 1.4, "ωB97M-V on a cluster": null}, "agreement": "The slab's 3 methods with dispersion span 0.58 eV, or 32% of r²SCAN+rVV10's value.", "zero_point_term_to_add_eV": {"r²SCAN+rVV10": -0.19}}, {"quantity": "adsorption energy, with the surface already a radical", "definition": "The energy of the path's start less that of the reactants apart. In that state the surface already has unpaired spins, so the gas isn't merely adsorbed. Only places near the reacting sites were searched.", "eV": {"r²SCAN+rVV10": -0.44, "CCSD(T) on a cluster": null, "HSE06-D3(BJ)": -0.05, "rev-vdW-DF2": -0.37, "RPBE": -0.09, "ωB97M-V on a cluster": null}, "agreement": "The slab's 3 methods with dispersion agree on the sign, and span 0.39 eV, or 89% of r²SCAN+rVV10's value. RPBE, without dispersion, has the same sign as r²SCAN+rVV10.", "zero_point_term_to_add_eV": {"r²SCAN+rVV10": 0.0}}, {"quantity": "reaction energy", "definition": "The energy of the path's end less that of the reactants apart. It's negative where the step releases energy. The product is the minimum in which this path ends, and may not be the lowest.", "eV": {"r²SCAN+rVV10": -2.11, "CCSD(T) on a cluster": null, "HSE06-D3(BJ)": -2.12, "rev-vdW-DF2": -1.82, "RPBE": -1.46, "ωB97M-V on a cluster": null}, "agreement": "The slab's 3 methods with dispersion agree on the sign, and span 0.30 eV, or 14% of r²SCAN+rVV10's value. RPBE, without dispersion, has the same sign as r²SCAN+rVV10.", "zero_point_term_to_add_eV": {"r²SCAN+rVV10": 0.12}}, {"quantity": "reaction energy to the lowest product found", "definition": "The same equation's energy, to the lowest product of a separate search over sites and conformers, which a learned potential proposed and DFT relaxed. No path to that product was calculated. This case's series take this value. Its route or site, before it relaxed: at a CH₃ bonded to one N. In it C121 is bonded to H125, H124, O130 and N122; H126 is bonded to O132; O130 is bonded to C121 and O131; O132 is bonded to H126 and O131.", "eV": {"r²SCAN+rVV10": -2.51, "HSE06-D3(BJ)": -2.52, "rev-vdW-DF2": -2.21, "RPBE": -1.53}, "agreement": "The slab's 3 methods with dispersion agree on the sign, and span 0.31 eV, or 12% of r²SCAN+rVV10's value. RPBE, without dispersion, has the same sign as r²SCAN+rVV10."}], "rate_constants": {"about": "log₁₀ of rates in s⁻¹ over one saddle at one site, by harmonic transition-state theory. Each takes its method's energies, and r²SCAN+rVV10's quantum vibrations of the atoms that the zero-point terms cover, with those under 50 cm⁻¹ raised to that. The spread is that of the methods with dispersion. It isn't the whole error, since tunnelling, other paths, anharmonic motion and the other atoms' entropy are left out. None is given where a barrier is too low for the theory, or from a molecule that the method binds by under 3kT. They haven't been checked against measurements, and aren't rates of growth or etching.", "tables": [{"of": "From the gas over the saddle. It's for a free site and an ideal gas at 1 Torr, and holds while adsorbed molecules mostly desorb again. None is given where they would mostly fill the site.", "rates": [{"celsius": 100, "log10_per_second": {"r²SCAN+rVV10": null, "HSE06-D3(BJ)": 2.2, "rev-vdW-DF2": null, "RPBE": 2.8}}, {"celsius": 200, "log10_per_second": {"r²SCAN+rVV10": null, "HSE06-D3(BJ)": 2.1, "rev-vdW-DF2": null, "RPBE": 2.6}}, {"celsius": 300, "log10_per_second": {"r²SCAN+rVV10": 4.7, "HSE06-D3(BJ)": 2.0, "rev-vdW-DF2": 4.5, "RPBE": 2.4}, "spread_in_decades": 2.7}, {"celsius": 400, "log10_per_second": {"r²SCAN+rVV10": 4.3, "HSE06-D3(BJ)": 2.0, "rev-vdW-DF2": 4.1, "RPBE": 2.4}, "spread_in_decades": 2.3}]}, {"of": "From the path's start over the saddle. The molecule can desorb instead, so this doesn't rank gases by how readily they react.", "rates": [{"celsius": 100, "log10_per_second": {"r²SCAN+rVV10": 11.5, "HSE06-D3(BJ)": null, "rev-vdW-DF2": null, "RPBE": null}}, {"celsius": 200, "log10_per_second": {"r²SCAN+rVV10": 11.6, "HSE06-D3(BJ)": null, "rev-vdW-DF2": null, "RPBE": null}}, {"celsius": 300, "log10_per_second": {"r²SCAN+rVV10": 11.7, "HSE06-D3(BJ)": null, "rev-vdW-DF2": null, "RPBE": null}}, {"celsius": 400, "log10_per_second": {"r²SCAN+rVV10": 11.8, "HSE06-D3(BJ)": null, "rev-vdW-DF2": null, "RPBE": null}}]}, {"of": "Backwards from the path's end over the saddle.", "rates": [{"celsius": 100, "log10_per_second": {"r²SCAN+rVV10": -8.8, "HSE06-D3(BJ)": -13.1, "rev-vdW-DF2": -5.3, "RPBE": -3.5}, "spread_in_decades": 7.8}, {"celsius": 200, "log10_per_second": {"r²SCAN+rVV10": -4.1, "HSE06-D3(BJ)": -7.5, "rev-vdW-DF2": -1.3, "RPBE": 0.1}, "spread_in_decades": 6.2}, {"celsius": 300, "log10_per_second": {"r²SCAN+rVV10": -1.0, "HSE06-D3(BJ)": -3.8, "rev-vdW-DF2": 1.2, "RPBE": 2.4}, "spread_in_decades": 5.0}, {"celsius": 400, "log10_per_second": {"r²SCAN+rVV10": 1.1, "HSE06-D3(BJ)": -1.3, "rev-vdW-DF2": 3.0, "RPBE": 4.0}, "spread_in_decades": 4.3}]}]}, "notes": ["CCSD(T) on a cluster gave no energy for the arriving gas, the path's start and the saddle. A closed shell or a doublet on the cluster can't stand for the slab's spin.", "ωB97M-V on a cluster gave no energy for the arriving gas, the path's start and the saddle. A closed shell or a doublet on the cluster can't stand for the slab's spin."], "states": {"about": "All of these are r²SCAN+rVV10's, unless a key names another method. An atom's number is its place in the cell, and a bonded neighbour is any atom within about 1.3 times the sum of the covalent radii, which at a saddle can be a mere contact. Energies count from the surface before the step, with any arriving gas far away. An imaginary wavenumber is from DFT's curvature along a direction that the optimiser's model gave, so its size is a lower limit. Stiff vibrations are the harmonic ones above 1300 cm⁻¹, of the atoms around the reacting bonds alone. Atoms' moments are Hirshfeld's. A slab's gap and edges are those of the whole thin slab at its k-points, surface states and underside included, so they aren't the material's own. Where a molecule has no bound empty level, its LUMO is a state of its box. The dipole is the whole cell's, and is positive where its positive end is on top.", "in_order": [{"state": "the surface before the step", "is": "a minimum", "lengths_Å": {"C121–H124": 1.09}, "stiff_vibrations_per_cm": [1451, 1491, 1508, 2974, 3049, 3108], "bonded_neighbours_Å": {"C121": "H124 1.09, H126 1.09, H125 1.10, N122 1.47", "H124": "C121 1.09"}, "bader_charges_e": {"C121": 0.36, "H124": 0.01}, "gap_eV": {"r²SCAN+rVV10": 5.12, "HSE06-D3(BJ)": 5.95}, "band_edges_from_the_vacuum_eV": {"r²SCAN+rVV10": {"highest_filled": -6.12, "lowest_empty": -1.0}, "HSE06-D3(BJ)": {"highest_filled": -6.81, "lowest_empty": -0.86}}, "dipole_e_Å": 0.48}, {"state": "the arriving gas", "is": "a molecule of O₃", "bonded_neighbours_Å": {"O130": "O131 1.27", "O132": "O131 1.27"}, "bader_charges_e": {"O130": -0.1, "O132": -0.1}, "moments_muB": {"molecule": 0.0, "O130": 0.34, "O132": -0.34}, "homo_lumo_gap_eV": {"r²SCAN+rVV10": 2.37, "HSE06-D3(BJ)": 4.42}}, {"state": "the path's start", "is": "a minimum", "energy_eV": -0.44, "lengths_Å": {"C121–O130": 3.72, "H124–O132": 1.98, "C121–H124": 1.12}, "stiff_vibrations_per_cm": [1372, 1438, 1476, 2707, 3016, 3123], "bonded_neighbours_Å": {"C121": "H125 1.09, H126 1.10, H124 1.12, N122 1.42", "H124": "C121 1.12", "O130": "O131 1.31", "O132": "O131 1.32"}, "bader_charges_e": {"C121": 0.39, "H124": 0.13, "O130": -0.31, "O132": -0.34, "sum over the atoms from the gas": -0.54}, "moments_muB": {"cell": 0.0, "N122": -0.37, "O130": 0.31, "O131": 0.26}, "gap_eV": {"r²SCAN+rVV10": 0.57, "HSE06-D3(BJ)": 0.96}, "dipole_e_Å": 0.51}, {"state": "the saddle", "is": "a saddle", "energy_eV": -0.31, "lengths_Å": {"C121–O130": 3.6, "H124–O132": 1.39, "C121–H124": 1.23}, "angles_deg": {"H124–C121–O130": 40, "C121–H124–O132": 165}, "imaginary_wavenumber_per_cm": 235, "stiff_vibrations_per_cm": [1317, 1376, 1478, 1619, 3031, 3126], "bonded_neighbours_Å": {"C121": "H125 1.09, H126 1.09, H124 1.23, N122 1.38", "H124": "C121 1.23", "O130": "O131 1.32", "O132": "O131 1.34"}, "bader_charges_e": {"C121": 0.39, "H124": 0.28, "O130": -0.35, "O132": -0.34, "sum over the atoms from the gas": -0.6}, "moments_muB": {"cell": 0.0, "O130": 0.31, "N122": -0.27, "O131": 0.25, "C121": -0.11}, "gap_eV": {"r²SCAN+rVV10": 1.46, "HSE06-D3(BJ)": 2.42}, "dipole_e_Å": 0.38}, {"state": "the path's end", "is": "a minimum", "energy_eV": -2.11, "lengths_Å": {"C121–O130": 1.5, "H124–O132": 0.97, "C121–H124": 3.2}, "stiff_vibrations_per_cm": [1313, 1367, 1371, 1491, 3015, 3108, 3675], "bonded_neighbours_Å": {"C121": "H125 1.09, H126 1.09, N122 1.39, O130 1.50", "H124": "O132 0.97", "O130": "O131 1.44, C121 1.50", "O132": "H124 0.97, O131 1.43"}, "bader_charges_e": {"C121": 0.83, "H124": 0.57, "O130": -0.53, "O132": -0.57, "sum over the atoms from the gas": -1.14}, "gap_eV": {"r²SCAN+rVV10": 4.35, "HSE06-D3(BJ)": 5.66}, "dipole_e_Å": 0.57}]}, "structures": {"about": "Positions in Å of the reacting groups and the atoms that hold them, with the vacuum along +z. The slab is periodic in its plane, so two bonded atoms may be printed a cell apart. The minima and saddles are r²SCAN+rVV10's.", "the path's start": "C121 1.90 12.04 16.84; N122 2.98 11.38 16.20; H124 1.04 12.21 16.14; H125 2.19 13.01 17.23; H126 1.48 11.42 17.64; O130 -0.11 15.13 16.34; O131 -0.71 14.05 16.77; O132 -0.74 13.05 15.90", "the saddle": "C121 2.70 11.60 17.36; N122 3.56 10.99 16.47; H124 1.77 12.18 16.80; H125 3.15 12.43 17.92; H126 2.16 10.90 17.99; O130 1.60 14.94 16.58; O131 0.77 14.09 17.16; O132 0.64 12.93 16.51", "the path's end": "C121 2.92 12.57 17.22; N122 3.69 11.56 16.66; H124 0.00 11.53 16.45; H125 3.53 13.40 17.57; H126 2.25 12.22 18.01; O130 1.99 13.20 16.21; O131 0.66 13.28 16.74; O132 -0.15 12.37 15.99"}, "notes_on_the_results": {"doubts": ["In the path's start the surface's own atoms have moments of 0.6 μB in all, where they had almost none. So an electron has already passed, or a bond has opened, and any value that counts from that state isn't from the unreacted gas.", "Another proposed path, which might be lower, came to nothing in DFT. It reacted in another way first."]}, "run_times": ["search for the lowest product with the learned potential PET-MAD and D3(BJ), 2 runs (132 to 139 atoms): 748 to 829 s each on 16 vCPUs (AMD EPYC, Intel Xeon).", "first guesses at the step's saddles with the learned potential PET-MAD and D3(BJ), 2 runs (132 to 139 atoms): 446 to 473 s each on 16 vCPUs (AMD EPYC).", "relaxations with a learned potential, and not DFT, 3 runs (129 to 132 atoms): 36 to 60 s each on one shared H100.", "checks of the proposed structures with the learned potential PET-MAD and D3(BJ), 3 runs (132 to 139 atoms): 43 to 423 s each on 8 vCPUs (AMD EPYC).", "r²SCAN+rVV10 relaxation in our DFT code, with the learned potential PET-MAD choosing the steps, 14 runs (112 to 132 atoms): 32 to 579 s each on 16 vCPUs (AMD EPYC, Intel Xeon).", "r²SCAN+rVV10 single point in our DFT code, with a search for lower electronic states, 17 runs (112 to 132 atoms): 43 to 459 s each on 16 vCPUs (AMD EPYC, Intel Xeon).", "r²SCAN+rVV10 relaxation of a molecule in our DFT code, with the learned potential PET-MAD choosing the steps, 3 runs (3 to 27 atoms): 18 to 55 s each on 8 vCPUs (AMD EPYC).", "r²SCAN+rVV10 single point of a molecule in our DFT code, with a search for lower electronic states, 3 runs (3 to 27 atoms): 31 to 55 s each on 8 vCPUs (AMD EPYC).", "search for the step's paths with the learned potential PET-MAD and D3(BJ) (132 atoms): 8,175 s on 16 vCPUs (AMD EPYC).", "searches for saddles and their ends with a learned potential, and not DFT, 3 runs (132 atoms): 48 to 263 s each on one shared H100.", "turning groups about their bonds, with no energies: 3 s on 4 vCPUs (AMD EPYC).", "r²SCAN+rVV10 search for saddles and their ends in our DFT code, with the learned potential PET-MAD choosing the steps (132 atoms): 13,459 s on 16 vCPUs (AMD EPYC).", "rev-vdW-DF2 single point in our DFT code, with a search for lower electronic states, 2 runs (129 to 132 atoms): 62 to 66 s each on 16 vCPUs (AMD EPYC).", "RPBE single point in our DFT code, with a search for lower electronic states, 2 runs (129 to 132 atoms): 25 to 40 s each on 16 vCPUs (AMD EPYC).", "HSE06-D3(BJ) single point in our DFT code, with a search for lower electronic states, 2 runs (129 to 132 atoms): 14 to 21 s each on one H200.", "ωB97M-V single point in our DFT code, with a search for lower electronic states (132 atoms): 27 s on one H200.", "rev-vdW-DF2 single point of a molecule in our DFT code, with a search for lower electronic states (3 atoms): 19 s on 8 vCPUs (AMD EPYC).", "RPBE single point of a molecule in our DFT code, with a search for lower electronic states (3 atoms): 10 s on 8 vCPUs (AMD EPYC).", "HSE06-D3(BJ) single point of a molecule in our DFT code, with a search for lower electronic states (3 atoms): 12 s on 8 vCPUs (AMD EPYC).", "rev-vdW-DF2 single points on 3 structures in our DFT code, with a search for lower electronic states (132 atoms): 519 s on 16 vCPUs (AMD EPYC).", "RPBE single points on 3 structures in our DFT code, with a search for lower electronic states (132 atoms): 223 s on 16 vCPUs (AMD EPYC).", "HSE06-D3(BJ) single points on 3 structures in our DFT code, with a search for lower electronic states (132 atoms): 50 s on one H200.", "r²SCAN+rVV10 force constants by finite differences in our DFT code, 4 runs (129 to 132 atoms): 386 to 1,872 s each on 16 vCPUs (AMD EPYC).", "r²SCAN+rVV10 force constants by finite differences in our DFT code (3 atoms): 103 s on 8 vCPUs (AMD EPYC).", "single points of a molecule or a capped cluster in HSE06-D3(BJ), ωB97M-V, r²SCAN+rVV10, in a triple-zeta basis, in our DFT code, 2 runs (7 to 10 atoms): 5 s each on 8 vCPUs (AMD EPYC, Intel Xeon).", "CCSD(T) of a molecule or a capped cluster in a triple-zeta basis, with MP2 in a quadruple-zeta one, in our DFT code, 2 runs (7 to 10 atoms): 10 to 22 s each on 8 vCPUs (AMD EPYC, Intel Xeon)."]}